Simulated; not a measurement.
{"formula": "Ba3CeNp2O9", "space_group": "P-3m1", "property": "magnetic ground state among collinear orders", "method": {"name": "r²SCAN+U (U = 1 eV on Ce and 1 eV on Np)", "program": "dft", "known_error": "Our tests don't give its error for the magnetic order of a compound of Np or Pu, and it can choose the wrong order, or give one to a crystal that really has none."}, "notes": ["The moments are spins alone, and a site's is that within a sphere whose radius is about 0.4 of its atom's shortest bond.", "The values with spin–orbit coupling rest on a further run, with no atom moved and the spins started along c. All the others leave it out. A small change in an actinide's spin doesn't show that the coupling matters little.", "The moments on neptunium are the spins alone, without the orbital moment, which opposes the spin and is usually as large or larger. The real moments on neptunium, and their order, may be quite different, or they may vanish.", "In our tests on UO₂, CeO₂ and CeF₃, the gap in r²SCAN+U was about 1 to 3 eV too narrow (against the measured gaps in Chen and Kaltsoyannis, J. Phys. Chem. C 126, 11426, 2022; Lukens et al., Chemical Science, 2023; and Itoh et al., Journal of Luminescence, 2009).", "With spin–orbit coupling a gap in r²SCAN+U is usually too narrow, so it needn't be nearer the real one than the gap without."], "caution": "Some of these results are doubtful; see the notes after them.", "structure": {"cell": {"a": 6.284, "c": 7.695}, "sites": [["Ba", "1a", 0, 0, 0], ["Ba", "2d", "1/3", "2/3", 0.3359], ["Ce", "1b", 0, 0, 0.5], ["Np", "2d", "1/3", "2/3", 0.8341], ["O", "3e", 0.5, 0, 0], ["O", "6i", 0.1673, 0.8327, 0.6669]], "relaxed_in": "r²SCAN+U (U = 1 eV on Ce and 1 eV on Np)", "starting_structure": "a calculated one from the Alexandria database"}, "values": {"magnetic_order": "antiferromagnetic", "kind_of_order_is_decided_in_this_method": true, "net_moment_μB_per_formula_unit": 0.0, "site_moments_μB": {"Np": [2.57, -2.57]}, "with_spin_orbit": {"sizes_of_spin_moments_μB": {"Np": 2.43}}, "without_it_on_the_same_k_points": {"sizes_of_spin_moments_μB": {"Np": 2.57}}, "list_of_orders": [{"order": "spins opposed in all of the Np–Np pairs at 4.44 Å and none at 6.29 Å", "energy_meV_per_magnetic_atom": -4.8}, {"order": "the ground state's order (spins opposed in all of the Np–Np pairs at 4.44 Å and 1/3 at 6.29 Å)", "energy_meV_per_magnetic_atom": -4.7}, {"order": "spins opposed in 2/3 of the Np–Np pairs at 4.44 Å and 2/3 at 6.29 Å", "energy_meV_per_magnetic_atom": -3.3}, {"order": "spins opposed in 2/3 of the Np–Np pairs at 4.44 Å and 5/9 at 6.29 Å", "energy_meV_per_magnetic_atom": -3.0}, {"order": "parallel spins", "energy_meV_per_magnetic_atom": 0}]}, "ground_state": {"method": "r²SCAN+U", "program": "dft", "energy_above_hull_meV_per_atom": 45}, "notes_on_the_results": {"notes": ["By their coarse meshes of k-points, the list's energies can be several meV off.", "Spins are opposed in all of the Np–Np pairs at 4.44 Å and in 1/3 at 6.29 Å. The spins form alternating (001) layers, 2.5 to 5.1 Å apart. The pairs that O bridges at over 140° are Np–O–Np at 4.44 Å (180°), all opposed.", "This is the lowest state found from nine collinear starts. The list's distances and energies, per Np, are from rougher runs with fewer k-points, on the structure relaxed from parallel spins. With the full k-points, and relaxed only where that promised a gain, this state lies 4.7 meV per Np below parallel spins. Relaxing this order promised next to no gain, so its structure is the one to which the parallel start relaxed. The order that is lowest in the list has no final run to set against this one, so the pattern of the opposed spins is in doubt. The list leaves out further states, from −1.6 up.", "The electrons with a U may settle in several states, and this is the lowest that a search found in this cell. A run that starts from free atoms' orbitals, with high parallel spins, ends instead in another insulating state. That lies 21 meV per atom above the lowest state that a search of the orbitals finds, with both on a starting guess that a learned potential had relaxed and DFT hadn't."]}}